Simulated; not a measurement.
{"formula": "TiNiPd2Pt2", "space_group": "Pmc2_1", "property": "orbital make-up of the electronic states", "method": {"name": "r²SCAN, with Löwdin's projections of the states", "program": "our DFT code", "known_error": "In our tests on 61 crystals, our DFT code and VASP agreed within 0.05 eV on a centre and 1 point on a share nine times in ten, but another choice of orbitals often changes a share by 10 to 60% of itself, and typically moves a centre by 0.1 eV, or by 0.3 for an early metal's d and 0.7 for a metal's p."}, "notes": ["Our DFT code projects the states on free atoms' orbitals, made orthogonal by Löwdin's method, and our own script averages over energy, so counts and shares are approximate.", "A shell's centre is the mean energy of the middle 80% of its filled states, over all its element's atoms, and its marks are the means around their 10% and 90% points. Its count includes its share of the bonds, so a formally empty shell has one too.", "Energies are from the Fermi level, and states are counted down to −12 eV, or −17 for Ti 3d. A shell may have gaps between its marks, so its centre is a mean and needn't be a level. Weight in a distant band can pull a mark far out, and the centre too.", "Densities of states are of both spins, and are converged to about 5%, except beside narrow peaks and in dips. Those at the Fermi level are averaged over about 0.1 eV, so beside a steep edge they take in its tail.", "The rest of the states lies in shells that aren't named, such as most elements' outer s, or in no orbital, as between the atoms. Most metals' empty p shells aren't projected on, so their neighbours' counts and shares take in part of that weight.", "These states are calculated without spin–orbit coupling, which would split Pt 5d."], "caution": "The crystal's structure or ground state is in some doubt; see the notes after the results.", "structure": {"cell": {"a": 3.806, "b": 8.2, "c": 5.495}, "sites": [["Ti", "2a", 0, 0.1663, 0], ["Ni", "2b", 0.5, 0.0001, 0.2492], ["Pd", "2a", 0, 0.4952, 0.9956], ["Pd", "2b", 0.5, 0.3217, 0.7464], ["Pt", "2a", 0, 0.1427, 0.4995], ["Pt", "2b", 0.5, 0.3175, 0.2426]], "relaxed_in": "r²SCAN", "starting_structure": "a calculated one from the Alexandria database"}, "values": {"filled_shells": {"Ti 3d": {"electrons_per_atom": 2.7, "centre_eV": -3.01, "lower_mark_eV": -5.5, "upper_mark_eV": -0.8}, "Ni 3d": {"electrons_per_atom": 8.8, "centre_eV": -1.84, "lower_mark_eV": -4.0, "upper_mark_eV": -0.6}, "Pd 4d": {"electrons_per_atom": 9.3, "centre_eV": -3.01, "lower_mark_eV": -5.3, "upper_mark_eV": -0.9}, "Pt 5d": {"electrons_per_atom": 9.0, "centre_eV": -3.72, "lower_mark_eV": -5.6, "upper_mark_eV": -1.2}}, "states_at_the_fermi_level_per_eV_per_atom": 0.55, "mean_states_per_eV_per_atom_in_ranges_from_the_fermi_level": {"−1.5 to 0 eV": 1.2, "−0.3 to 0 eV": 0.64, "0 to 0.3 eV": 0.53, "0 to 1.5 eV": 0.77}, "shares_at_the_fermi_level_percent": {"Ni 3d": 27, "Pd 4d": 24, "Pt 5d": 22, "Ti 3d": 11, "the rest": 15}, "states_at_the_fermi_level_per_eV_per_atom_of_its_element": {"Ti 3d": 0.38, "Ni 3d": 0.88, "Pd 4d": 0.41, "Pt 5d": 0.37}}, "ground_state": {"method": "r²SCAN", "program": "our DFT code", "energy_above_hull_meV_per_atom": 19, "magnetic_order": "ferromagnetic", "kind_of_order_is_decided_in_this_method": false}, "notes_on_the_results": {"notes": ["Within 1.5 eV of the Fermi level the density of states, per eV and atom and averaged over about 0.1 eV, is highest (1.78) at the lower end of that range. Within 1.5 eV of the Fermi level it is lowest (0.44) at +0.55 eV.", "The remaining notes are on the crystal's structure and ground state.", "The magnetic order is undecided, since the lowest states are too close to rank with confidence. DFT often gives a metal weak moments that the real one lacks, so this one's may not be real."]}, "run_times": {"this_property": ["Our DFT code, r²SCAN single point with density of states (12 atoms, 315 k-points, 1,632-point k-mesh for the density of states, spin-polarised): 4.4 min on 16 vCPUs (Intel Xeon)."]}}